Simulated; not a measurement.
{"reaction": "[Ni(C₃H₄N₂)₂(H₂O)₄]²⁺ ⇌ [Ni(C₃H₄N₂)₂(OH)(H₂O)₃]⁺ + H⁺", "what": "Loss of a proton from Ni(II) with 2 × pyrazole, at a net charge of +2", "ligand": {"name": "pyrazole", "as_a_neutral_molecule": "C₃H₄N₂", "SMILES_without_its_movable_protons,_and_with_its_donors_numbered": "c1cc[n-:1][n:2]1"}, "about": "An equilibrium in water at 25 °C and infinite dilution, of the sort that decides what wet etches, cleans and polishes dissolve and keep in solution. A complex here has one central atom, and is given in its lowest form found, with whatever number of bound waters that has. Ions and ligands are crossed to fill series, so many of these species would really precipitate, polymerise or react further, or form too slowly to be seen, and none of that is considered.", "series": ["Loss of a proton from M(II) with 2 × pyrazole, at a net charge of +2", "Loss of a proton from Ni(II) with 2 × L, at a net charge of +2", "Loss of a proton from Ni(II) with n × pyrazole, at a net charge of +2", "Loss of a proton from Ni(II) with 2 × pyrazole, at a net charge of q"], "method": {"solvent": "There are two models of the water, both inside a continuum. The fuller one gives each solute 12 explicit outer waters, beyond any that are bound to its centre. The other has no outer waters. The continuum has no hydrogen bonds, and hydrates small or highly charged ions too weakly, so without outer waters a reaction that neutralises charge is often too favourable by many powers of ten.", "structures": "The learned potential OrbMol-v2, with a cheap continuum and corrections from DFT, searched the number of bound waters, the donors, the protons' places, the shape and the conformation. The lowest forms were then relaxed in B3LYP-D4 by PySCF, in C-PCM water with SMD's radii, with def2-SVP on H to F, def2-TZVP on heavier atoms (less the main groups' f functions), and diffuse functions on N, chalcogens and halogens. They were ranked by their free energy in ωB97M-V, the main method, less 8 kJ/mol for each bound water, which is our estimate of its gain from outer waters. The lowest was given outer waters, as were any close second and any likely form with one or two more bound waters, which may last only among outer ones. The lowest of those was then taken, by that method and the potential's vibrations, or by DFT's own where those were in doubt. It's used in every method. The model with no outer waters uses the form from which that cluster was begun, which needn't be its own lowest. Except under its clusters, a species is described below as it is with no outer waters.", "outer_waters": "The learned potential searched about 250 arrangements of the outer waters on that form, and B3LYP-D4 relaxed the whole of the likeliest cluster in which the solute keeps its protons and ligands. Its vibrations are from one-sided differences of DFT's forces, less the potential's estimate of their anharmonic error. A solute X has the chemical potential of X(H₂O)₁₂, less that of (H₂O)₁₂ at a twelfth of the liquid's concentration. One minimum so stands for the liquid's many arrangements. Bound waters may come off as it relaxes, which leaves more than 12 outer ones, and those further ones are subtracted at water's own chemical potential. The solute's conformation isn't searched again among the waters, so it may keep an inner hydrogen bond that they would really open. A free ligand, or an ion with only water's ligands, usually has the mean of two or three independent searches. Any CCSD(T) value with outer waters is ωB97M-V's, plus what CCSD(T) changes in the reaction without them, in which each proton is for this counted as H₃O⁺ less H₂O. There is none if a species has another form among the waters.", "free_energies": "All methods share the terms for nuclear motion: a rigid rotor with B3LYP-D4's unscaled harmonic vibrations, from differences of its forces, with Grimme's free-rotor entropy for modes under about 100 cm⁻¹. Small imaginary wavenumbers, which waters' nearly free turns often give, count as real. The terms include the spin's multiplicity and the symmetry number, which for a complex and its clusters is that of its donors on the nearest ideal polyhedron, halved if it's chiral and its ligand isn't. A linear complex has the whole molecule's, if that is larger. Other forms, conformers and orbital degeneracy aren't counted. Solutes are at 1 mol/L, and water is the pure liquid.", "energies": "Final energies are single points by PySCF, in the def2-TZVPD basis with density fitting, in SMD's continuum of water at 25 °C, with SMD18's radii for Br and I and at least 2 Å for each metal. Elements past Kr have def2's scalar-relativistic core potentials, and there is no other relativity, no spin–orbit coupling and no counterpoise correction. The second continuum is C-PCM, with 1.2 times the van der Waals radii (1.32 Å for H, and at least 2.4 Å for metals) and no surface tensions. The values in a vacuum are on the same structures. There most ions with two or more negative charges don't bind their last electrons, which only the basis holds in. Open shells are unrestricted. Several fillings of the centre's open shell were tried where its levels lie close. ", "water": "With outer waters, a water molecule's chemical potential is the step from (H₂O)₁₂ to (H₂O)₁₃, by the means of about 16 searches of each. Without them, it's that of one molecule in the continuum, at 55.34 mol/L.", "protons": "With outer waters, the proton's chemical potential is calculated, as the step from (H₂O)₁₂ to H⁺(H₂O)₁₂. Without them it isn't calculated: its hydration free energy is −1112.5 kJ/mol, which Tissandier and colleagues derived from measurements (as given by Kelly, Cramer and Truhlar, J. Phys. Chem. B 111, 408).", "properties": "Charges, spins and Wiberg's bond orders are of ωB97M-V's orbitals in SMD, in intrinsic atomic orbitals that are built on the free atoms' Hartree–Fock orbitals. The frontier levels are that calculation's too, where the lowest empty one is often a diffuse state, and the dipole is about the centre of mass.", "tests": "Of 464 species that were searched again with twice the starts, 13 came out over 14 kJ/mol lower with outer waters, which is 2.5 powers of ten in a constant, and 13 as much higher. The largest fall was 25 kJ/mol. Of 925 searches of outer waters on ions that had several, 1 ended over 25 kJ/mol above their middle one, or the lower of two. Such a stray is left out, but wouldn't be noticed in a complex with a ligand, which nearly always has only one. In 189 reactions with no outer waters, ωB97M-V/def2-QZVPPD was 2.9 kJ/mol from the main method on average (4.2% of their free energies' mean size). In 189 reactions with no outer waters, ωB97M-V by Psi4 was 0.9 kJ/mol from the main method on average (1.3% of their free energies' mean size).", "runs": "The runs below include those on rival forms, whose warnings needn't apply to the forms that are used."}, "results": [{"model": "with 12 outer waters", "equation": "[Ni(C₃H₄N₂)₂(H₂O)₄]²⁺ ⇌ [Ni(C₃H₄N₂)₂(OH)(H₂O)₃]⁺ + H⁺", "known_error": "Against 183 pKa values of complexes and oxoacids that were measured, or follow from measured constants, ωB97M-V's values with 12 outer waters were 1.6 powers of ten off on average (26% of their mean size), with a mean error of −0.3. The other methods' average misses were: PBE0-D3(BJ) 2.2, r²SCAN-D4 2.6, CCSD(T) 2.1 (on 81). Between like-charged cases that differ only in the ion or the ligand, the 1548 changes were off by 55% of their measured mean size, and 90% of the 1221 of a power of ten or more had the right sign. Within one oxidation state, the 563 changes were off by 80% of their measured mean size, and 85% of the 362 of a power of ten or more had the right sign. The check of ωB97M-V, whose marks were 2 powers of ten, 50% and 85%, was missed. For the 27 with this case's charges, the mean error was −0.4, with a standard deviation of 1.6. For the 4 with this ion, the mean error was +0.1. Too few have this ligand to give an error for those.", "scatter": "Independent searches of one solute's outer waters scatter by about 6 kJ/mol, which here is a standard deviation of about 1.4 in the value.", "pKa": {"ωB97M-V": 9.1, "PBE0-D3(BJ)": 7.0, "r²SCAN-D4": 5.9}, "agreement": "The 3 methods agree in sign, and span 3.2, or 35% of ωB97M-V's value. They share the structures and the model of the water, whose errors aren't in that spread."}, {"model": "with no outer waters", "equation": "[Ni(C₃H₄N₂)₂(H₂O)₄]²⁺ ⇌ [Ni(C₃H₄N₂)₂(OH)(H₂O)₃]⁺ + H⁺", "known_error": "Against 184 pKa values of complexes and oxoacids that were measured, or follow from measured constants, ωB97M-V's values with no outer waters were 3.7 powers of ten off on average (61% of their mean size), with a mean error of −1.6. The other methods' average misses were: PBE0-D3(BJ) 3.7, r²SCAN-D4 3.6, LC-ωPBE-D3(BJ) 3.8, CCSD(T) 4.3 (on 98). Between like-charged cases that differ only in the ion or the ligand, the 1583 changes were off by 91% of their measured mean size, and 87% of the 1256 of a power of ten or more had the right sign. Within one oxidation state, the 564 changes were off by 118% of their measured mean size, and 85% of the 363 of a power of ten or more had the right sign. The check of ωB97M-V, whose marks were 2 powers of ten, 50% and 85%, was missed. For the 27 with this case's charges, the mean error was −3.1, with a standard deviation of 2.6. For the 4 with this ion, the mean error was +0.1. Too few have this ligand to give an error for those.", "pKa": {"ωB97M-V": 8.4, "PBE0-D3(BJ)": 10.5, "r²SCAN-D4": 9.0, "LC-ωPBE-D3(BJ)": 11.0}, "agreement": "The 4 methods agree in sign, and span 2.6, or 31% of ωB97M-V's value. They share the structures and the model of the water, whose errors aren't in that spread.", "in_another_continuum": {"ωB97M-V in C-PCM": 5.6}}], "free_energy's_parts_kJ_per_mol": {"ωB97M-V energy in a vacuum": 686.9, "ωB97M-V SMD solvation": 530.3, "the protons' cited hydration": -1112.5, "B3LYP-D4 nuclear motion, with spin and symmetry": -56.9, "total with no outer waters": 47.8, "ωB97M-V change to the model with outer waters": 4.4, "total with 12 outer waters": 52.2}, "species": [{"species": "[Ni(C₃H₄N₂)₂(H₂O)₄]²⁺", "spin": "triplet", "spins_tried": ["triplet", "singlet"], "ωB97M-V_⟨S²⟩": 2.004, "coordination_number": 6, "shape": "octahedral", "opposite_each_other": ["H₂O and H₂O", "H₂O and ring N of C₃H₄N₂", "H₂O and ring N of C₃H₄N₂"], "bonds_to_the_centre": [{"donor": "ring N of C₃H₄N₂", "B3LYP-D4_lengths_Å": [2.053, 2.055], "ωB97M-V_bond_orders": [0.23, 0.22]}, {"donor": "H₂O", "B3LYP-D4_lengths_Å": [2.109, 2.117, 2.118, 2.123], "ωB97M-V_bond_orders": [0.15, 0.15, 0.15, 0.15]}], "ωB97M-V_charges_e": {"Ni": 1.37, "C₃H₄N₂, on average": 0.13, "H₂O, on average": 0.09}, "ωB97M-V_spin_on_the_centre": 1.76, "the_ligands'_movable_protons_are_on": {"ring N": 2}, "most_positive_proton": {"on": "O", "ωB97M-V_charge_e": 0.435, "B3LYP-D4_bond_length_Å": 0.971}, "ωB97M-V_levels_eV": {"highest filled": -9.806, "lowest empty": 0.483}, "ωB97M-V_dipole_D": 7.58, "ωB97M-V_SMD_solvation_energy_kJ_per_mol": -781.8, "B3LYP-D4_zero_point_energy_kJ_per_mol": 645.6, "symmetry_number": 2, "searched": {"relaxations by the learned potential": 1320, "constitutions ranked by DFT": 37, "forms that DFT began to relax": 20}, "B3LYP-D4_harmonic_wavenumbers_cm⁻¹": "16 37 55 57 64 88 107 126 129 136 145 153 166 171 177 179 194 203 218 225 235 284 306 326 338 435 437 463 478 581 588 590 596 606 614 635 652 687 703 780 782 890 892 922 923 934 935 957 961 1049 1056 1066 1069 1134 1145 1201 1204 1283 1292 1398 1402 1443 1444 1514 1515 1563 1569 1578 1580 1585 1587 3261 3263 3270 3271 3281 3281 3562 3600 3746 3748 3750 3752 3822 3824 3825 3826", "B3LYP-D4_atoms_Å": "Ni 0.000 0.000 0.000; C 3.423 0.596 -2.326; C 2.880 -0.381 -3.153; C 1.671 -0.748 -2.533; N 1.494 -0.041 -1.410; N 2.563 0.765 -1.301; H 4.343 1.173 -2.388; H 3.300 -0.773 -4.076; H 0.926 -1.478 -2.841; C -1.447 3.046 -2.499; C -2.172 3.420 -1.374; C -1.820 2.478 -0.390; N -0.943 1.595 -0.882; N -0.729 1.956 -2.159; H -1.389 3.465 -3.502; H -2.859 4.258 -1.279; H -2.154 2.397 0.643; O -1.411 -0.096 1.575; O -1.178 -1.367 -1.092; O 1.188 1.318 1.166; O 0.948 -1.604 1.007; H -2.106 -1.093 -1.179; H 0.743 2.141 1.428; H 0.336 -2.169 1.506; H -1.370 0.665 2.178; H -0.089 1.422 -2.743; H -1.210 -2.252 -0.694; H 2.635 1.387 -0.496; H 1.435 -2.206 0.422; H 1.521 0.927 1.990; H -2.334 -0.130 1.276", "its_clusters_with_outer_waters": [{"hydrogen_bonds_given_to_the_outer_waters": 10, "hydrogen_bonds_taken_from_them": 3, "ωB97M-V_charge_on_them_e": 0.45, "B3LYP-D4_bonds_to_the_centre_Å": {"ring N of C₃H₄N₂": [2.063, 2.074], "H₂O": [2.122, 2.131, 2.14, 2.141]}, "ωB97M-V_chemical_potential_less_that_with_no_outer_waters_kJ_per_mol": -21.5}], "the_first_cluster's_B3LYP-D4_atoms_Å": "Ni 0.000 0.000 0.000; C 2.664 0.474 -3.233; C 2.362 -0.866 -3.456; C 1.492 -1.213 -2.405; N 1.283 -0.160 -1.608; N 1.998 0.854 -2.125; H 3.299 1.174 -3.772; H 2.719 -1.500 -4.262; H 1.006 -2.162 -2.195; C -1.367 3.333 -2.187; C -1.438 3.924 -0.928; C -1.094 2.892 -0.032; N -0.833 1.765 -0.701; N -0.999 2.051 -2.002; H -1.561 3.723 -3.184; H -1.698 4.952 -0.692; H -1.012 2.917 1.052; O -1.357 0.036 1.656; O -1.515 -1.143 -0.969; O 1.418 1.137 1.128; O 0.857 -1.804 0.716; H -2.370 -0.746 -0.666; H 1.682 1.958 0.642; H 0.319 -2.216 1.418; H -1.097 0.677 2.355; H -0.954 1.298 -2.705; H -1.549 -2.078 -0.634; H 2.028 1.769 -1.643; H 1.725 -1.614 1.141; H 1.016 1.420 1.983; H -2.255 0.262 1.319; O 1.064 -1.124 4.142; H 1.831 -1.120 3.533; H 0.392 -1.674 3.686; O -1.808 -3.582 0.181; H -1.163 -4.262 -0.067; H -1.562 -3.322 1.099; O -1.040 -2.486 2.654; H -1.604 -2.857 3.375; H -1.378 -1.587 2.437; O 2.116 3.175 -0.512; H 2.985 3.644 -0.435; H 1.443 3.862 -0.636; O -4.430 2.122 -1.435; H -4.193 1.797 -2.341; H -3.861 2.894 -1.291; O 3.013 -0.841 2.093; H 2.701 0.019 1.725; H 3.966 -0.892 1.928; O -1.465 -0.280 -3.561; H -1.444 -0.773 -2.706; H -0.864 -0.746 -4.160; O 4.524 4.440 -0.315; H 4.891 4.420 0.584; H 5.207 4.026 -0.866; O 0.113 1.348 3.506; H 0.060 1.993 4.226; H 0.462 0.502 3.893; O -2.520 -3.606 4.666; H -3.417 -3.860 4.395; H -2.655 -3.010 5.420; O -3.786 1.160 -3.921; H -4.489 0.604 -4.288; H -2.993 0.576 -3.869; O -3.633 0.136 0.187; H -3.952 0.889 -0.382; H -4.423 -0.361 0.446"}, {"species": "[Ni(C₃H₄N₂)₂(OH)(H₂O)₃]⁺", "spin": "triplet", "spins_tried": ["triplet", "singlet"], "ωB97M-V_⟨S²⟩": 2.004, "coordination_number": 6, "shape": "octahedral", "opposite_each_other": ["H₂O and OH", "H₂O and ring N of C₃H₄N₂", "H₂O and ring N of C₃H₄N₂"], "bonds_to_the_centre": [{"donor": "ring N of C₃H₄N₂", "B3LYP-D4_lengths_Å": [2.063, 2.065], "ωB97M-V_bond_orders": [0.22, 0.22]}, {"donor": "OH", "B3LYP-D4_lengths_Å": [2.043], "ωB97M-V_bond_orders": [0.24]}, {"donor": "H₂O", "B3LYP-D4_lengths_Å": [2.148, 2.153, 2.156], "ωB97M-V_bond_orders": [0.13, 0.14, 0.14]}], "ωB97M-V_charges_e": {"Ni": 1.35, "C₃H₄N₂, on average": 0.07, "H₂O, on average": 0.08, "OH": -0.72}, "ωB97M-V_spin_on_the_centre": 1.74, "the_ligands'_movable_protons_are_on": {"ring N": 2}, "most_positive_proton": {"on": "O", "ωB97M-V_charge_e": 0.429, "B3LYP-D4_bond_length_Å": 0.971}, "ωB97M-V_levels_eV": {"highest filled": -9.557, "lowest empty": 0.598}, "ωB97M-V_dipole_D": 4.52, "ωB97M-V_SMD_solvation_energy_kJ_per_mol": -251.5, "B3LYP-D4_zero_point_energy_kJ_per_mol": 608.1, "symmetry_number": 1, "searched": {"relaxations by the learned potential": 440, "constitutions ranked by DFT": 26, "forms that DFT began to relax": 18}, "other_forms": [{"form": "[Ni(C₃H₃N₂)(C₃H₄N₂)(H₂O)₄]⁺", "spin": "triplet", "shape": "octahedral", "donors": {"ring N of C₃H₃N₂": 1, "ring N of C₃H₄N₂": 1, "H₂O": 4}, "the_ligands'_movable_protons_are_on": {"ring N": 1}, "free_energy_above_it_with_no_outer_waters_kJ_per_mol": {"ωB97M-V": -2.9, "PBE0-D3(BJ)": -4.0, "r²SCAN-D4": -2.6, "LC-ωPBE-D3(BJ)": -0.6}}, {"form": "[Ni(C₃H₄N₂)₂(OH)(H₂O)]⁺", "spin": "singlet", "shape": "square planar", "donors": {"ring N of C₃H₄N₂": 2, "H₂O": 1, "OH": 1}, "the_ligands'_movable_protons_are_on": {"ring N": 2}, "free_energy_above_it_with_no_outer_waters_kJ_per_mol": {"ωB97M-V": 71.3, "PBE0-D3(BJ)": 65.6, "r²SCAN-D4": 58.4, "LC-ωPBE-D3(BJ)": 36.8}}], "B3LYP-D4_harmonic_wavenumbers_cm⁻¹": "26 44 55 65 70 79 91 104 111 132 134 144 145 157 181 193 202 219 227 248 253 272 282 312 385 436 444 460 539 548 559 623 624 633 677 683 775 775 806 838 885 893 925 926 926 926 938 945 1032 1038 1062 1066 1130 1139 1207 1210 1276 1284 1395 1398 1439 1441 1510 1514 1552 1556 1581 1584 1586 3252 3252 3263 3264 3266 3276 3277 3329 3753 3754 3755 3822 3827 3830 3830", "B3LYP-D4_atoms_Å": "Ni 0.000 0.000 0.000; C 4.056 0.547 0.494; C 4.258 -0.613 -0.251; C 2.964 -1.039 -0.613; N 2.052 -0.194 -0.123; N 2.725 0.754 0.541; H 4.752 1.225 0.983; H 5.208 -1.082 -0.496; H 2.655 -1.904 -1.197; C -0.117 -1.152 3.965; C -0.212 -2.469 3.524; C -0.223 -2.378 2.117; N -0.142 -1.098 1.741; N -0.079 -0.373 2.866; H -0.076 -0.723 4.964; H -0.267 -3.368 4.134; H -0.285 -3.167 1.370; O 0.004 1.080 -1.863; O -2.133 0.310 -0.072; O 0.286 1.658 1.159; O -0.367 -1.754 -1.184; H -0.761 1.671 -1.948; H -0.155 2.432 0.783; H -0.170 -1.595 -2.121; H -2.398 0.935 0.621; H 0.780 1.657 -1.945; H 0.005 0.647 2.730; H 0.186 -2.512 -0.937; H 2.127 1.475 0.985; H -2.625 -0.503 0.127", "forms_compared_with_outer_waters": {"about": "Each is from its own search, and as DFT left it. Their free energies are by ωB97M-V and the learned potential's vibrations, and are unsure by about 10 kJ/mol. ", "forms": [{"form": "[Ni(C₃H₄N₂)₂(OH)(H₂O)₃]⁺", "spin": "triplet", "shape": "octahedral", "donors": {"ring N of C₃H₄N₂": 2, "H₂O": 3, "OH": 1}, "the_ligands'_movable_protons_are_on": {"ring N": 2}, "free_energy_kJ_per_mol": 0}, {"form": "[Ni(C₃H₃N₂)(C₃H₄N₂)(H₂O)₄]⁺", "spin": "triplet", "shape": "octahedral", "donors": {"ring N of C₃H₃N₂": 1, "ring N of C₃H₄N₂": 1, "H₂O": 4}, "the_ligands'_movable_protons_are_on": {"ring N": 1}, "free_energy_kJ_per_mol": 13}]}, "its_clusters_with_outer_waters": [{"hydrogen_bonds_given_to_the_outer_waters": 7, "hydrogen_bonds_taken_from_them": 4, "ωB97M-V_charge_on_them_e": 0.03, "B3LYP-D4_bonds_to_the_centre_Å": {"ring N of C₃H₄N₂": [2.073, 2.085], "OH": [2.054], "H₂O": [2.107, 2.153, 2.165]}, "ωB97M-V_chemical_potential_less_that_with_no_outer_waters_kJ_per_mol": -24.2}], "the_first_cluster's_B3LYP-D4_atoms_Å": "Ni 0.000 0.000 0.000; C 3.987 -0.024 -1.389; C 3.933 -1.370 -1.042; C 2.636 -1.551 -0.523; N 1.956 -0.401 -0.555; N 2.789 0.513 -1.080; H 4.778 0.582 -1.825; H 4.719 -2.112 -1.148; H 2.166 -2.450 -0.129; C 0.845 -1.807 3.738; C -0.187 -2.666 3.372; C -0.588 -2.215 2.100; N 0.145 -1.161 1.726; N 1.008 -0.930 2.727; H 1.465 -1.756 4.630; H -0.588 -3.500 3.942; H -1.369 -2.596 1.446; O -0.287 1.006 -1.895; O -1.993 0.485 0.481; O 0.607 1.761 0.865; O -0.756 -1.767 -0.970; H -1.227 1.065 -2.190; H -0.137 2.172 1.326; H -1.023 -1.702 -1.925; H -2.216 0.287 1.428; H 0.077 1.917 -1.838; H 1.667 -0.133 2.683; H -0.136 -2.509 -0.926; H 2.475 1.482 -1.213; H -2.710 0.061 -0.045; O 2.399 1.502 2.620; H 1.723 1.663 1.849; H 3.273 1.759 2.295; O -5.086 3.229 1.225; H -5.541 3.485 0.409; H -4.123 3.299 1.015; O -5.212 0.489 1.647; H -4.428 0.334 2.213; H -5.228 1.467 1.515; O -1.803 2.700 3.574; H -0.848 2.743 3.816; H -1.871 3.009 2.646; O 1.346 3.053 -1.203; H 1.043 2.688 -0.296; H 1.431 4.013 -1.118; O -2.862 0.777 -2.781; H -3.492 0.460 -2.094; H -3.346 1.413 -3.328; O -2.738 0.225 3.061; H -2.289 -0.466 3.570; H -2.361 1.094 3.369; O 0.823 2.752 4.467; H 1.484 2.367 3.839; H 1.135 3.653 4.642; O -1.515 -1.553 -3.577; H -2.051 -0.739 -3.456; H -0.640 -1.225 -3.882; O -2.369 3.161 0.834; H -1.901 3.710 0.187; H -2.218 2.223 0.556; O 1.027 -0.385 -3.894; H 1.680 -0.974 -3.488; H 0.668 0.149 -3.146; O -4.287 -0.387 -0.738; H -4.730 -0.105 0.109; H -4.447 -1.338 -0.827"}], "run_times": ["a search by a learned potential (OrbMol-v2, with a cheap continuum), with single points by B3LYP-D4 in C-PCM water in PySCF, 2 runs (28 to 31 atoms): 426 to 646 s each on 16 vCPUs (AMD EPYC, Intel Xeon).", "relaxation of the likeliest forms by B3LYP-D4 in C-PCM water, in PySCF, 4 runs (30 to 31 atoms): 1,134 to 1,624 s each on 16 vCPUs (AMD EPYC).", "a search by a learned potential (OrbMol-v2, with a cheap continuum), with single points and forces by B3LYP-D4 in C-PCM water in PySCF, 6 runs (28 to 31 atoms): 620 to 797 s each on 16 vCPUs (AMD EPYC, Intel Xeon).", "relaxation of the likeliest forms by B3LYP-D4 in C-PCM water, in PySCF (28 atoms): 1,597 s on 8 vCPUs (AMD EPYC).", "a search by a learned potential (OrbMol-v2, with a cheap continuum), with single points by B3LYP-D4 in C-PCM water in PySCF (3 atoms): 18 s on 8 vCPUs (AMD EPYC).", "relaxation of the likeliest forms by B3LYP-D4 in C-PCM water, in PySCF (3 atoms): 17 s on 4 vCPUs (AMD EPYC).", "vibrations by B3LYP-D4 in C-PCM water, in PySCF (3 atoms): 5 s on 4 vCPUs (AMD EPYC).", "def2-TZVPD single points in PySCF, in four functionals in SMD water, and in ωB97M-V also in C-PCM and a vacuum, 8 runs (3 to 25 atoms): 11 to 1,964 s each on 4 vCPUs (AMD EPYC, Intel Xeon).", "def2-TZVPD single points in PySCF, in four functionals in SMD water, and in ωB97M-V also in C-PCM and a vacuum, 8 runs (27 to 31 atoms): 1,042 to 1,937 s each on 8 vCPUs (AMD EPYC).", "vibrations by B3LYP-D4 in C-PCM water, in PySCF, 3 runs (30 to 31 atoms): 1,014 to 1,328 s each on 32 vCPUs (AMD EPYC, Intel Xeon).", "a search of outer waters by a learned potential (OrbMol-v2, with a cheap continuum), 3 runs (66 to 67 atoms): 934 to 2,082 s each on 32 vCPUs (AMD EPYC, Intel Xeon).", "relaxation with outer waters by B3LYP-D4 in C-PCM water, in PySCF, 3 runs (66 to 67 atoms): 1,578 to 2,368 s each on 32 vCPUs (AMD EPYC, Intel Xeon).", "vibrations with outer waters by B3LYP-D4 in C-PCM water, in PySCF, 12 runs (66 to 67 atoms): 2,721 to 3,873 s each on 32 vCPUs (AMD EPYC, Intel Xeon).", "def2-TZVPD single points in PySCF, in three functionals in SMD water, 3 runs (66 to 67 atoms): 1,813 to 2,256 s each on 32 vCPUs (AMD EPYC).", "vibrations by B3LYP-D4 in C-PCM water, in PySCF (24 atoms): 904 s on 16 vCPUs (AMD EPYC)."]}